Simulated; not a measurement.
{"formula": "Ba2Au3Al5", "space_group": "Ibam", "property": "Mössbauer parameters", "of": {"nucleus": "197Au"}, "method": {"name": "r²SCAN", "program": "dft", "known_error": "Those of linear gold(I) were 11 to 38% too small, and those of square-planar gold(III) up to 1.9 mm/s off, most of all where the measured one is near zero."}, "notes": ["Spin–orbit coupling is left out, which can move the gradients at and beside Au. In our tests it moved some heavy elements' by next to nothing, and Bi's in Bi₂Se₃ by over half.", "Where the asymmetry is near 1, the signs and Vzz's axis say little.", "The line was fitted to shifts from −1.47 to +2.45 mm/s, so one outside that range may be further off."], "caution": "Some of these results are doubtful; see the notes after them.", "values": {"sites": {"Au1": {"isomer_shift_mm_per_s": null, "quadrupole_splitting_mm_per_s": 0.17, "Vzz_1e21_V_per_m2": 1.48, "asymmetry": 0.69, "Vzz_axis": "along a"}, "Au2": {"isomer_shift_mm_per_s": null, "quadrupole_splitting_mm_per_s": 0.47, "Vzz_1e21_V_per_m2": 3.95, "asymmetry": 0.89, "Vzz_axis": "at 73° to its shortest bond (to Al)"}}}, "structure": {"cell": {"a": 11.025, "b": 12.818, "c": 6.471}, "sites": [["Ba", "8j", 0.2498, 0.1275, 0], ["Au", "4a", 0, 0, 0.25], ["Au", "8j", 0.126, 0.3776, 0], ["Al", "4b", 0.5, 0, 0.25], ["Al", "8g", 0, 0.2564, 0.25], ["Al", "8j", 0.1271, 0.8794, 0]], "relaxed_in": "r²SCAN", "starting_structure": "a calculated one from the Alexandria database"}, "ground_state": {"method": "r²SCAN", "program": "dft", "energy_above_hull_meV_per_atom": 34, "magnetic_order": "none"}, "notes_on_the_results": {"notes": ["The parameters are for atoms at rest. Velocities are for the γ ray of 77.3 keV. The splitting has the sign of eQVzz, for the ground level's tabulated quadrupole moment Q of +547 mb (Stone, IAEA, INDC(NDS)-0833, 2021). A site's number counts its element's sites in the structure's order.", "At Au1 the isomer shift comes out as +4.17 mm/s.", "At Au1, a coarser mesh of k-points changes the quadrupole splitting by 0.01 mm/s.", "At Au2 the isomer shift comes out as +5.22 mm/s.", "By Löwdin's projections in the DFT code, Au1's d orbitals hold 9.60 electrons, and dxy + dx²−y² − (dxz + dyz)/2 − dz² is 0.00, with z along the axis of Vzz; Au2's d orbitals hold 9.56 electrons, and dxy + dx²−y² − (dxz + dyz)/2 − dz² is 0.00, with z along the axis of Vzz. These counts move charge from anions to cations, so they compare only between sites with like neighbours, and to about 0.03 electron. A positive imbalance makes Vzz more positive, but uneven p orbitals, which aren't counted, often outweigh it.", "The isomer shift is against a source in Pt, from the density at the nucleus by a straight line that is fitted to the measured shifts of 12 sites. It misses those by nearly a fifth of their range, so the shift isn't given as a value."]}, "run_times": {"this_property": ["r²SCAN single point with electric field gradients (20 atoms, 500 k-points): 80 s on 4 vCPUs (Intel Xeon).", "r²SCAN single point with electric field gradients on a coarser k-mesh as a check (20 atoms, 256 k-points): 1.8 min on 4 vCPUs (Intel Xeon).", "r²SCAN single point (20 atoms, 256 k-points): 32 s on 16 vCPUs (AMD EPYC).", "Together these used 21 vCPU-minutes."]}}